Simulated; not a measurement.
{"formula": "La6ZnAl5", "space_group": "Cmmm", "property": "relaxed structure and formation energy", "method": {"name": "r²SCAN", "program": "dft", "known_error": "On alloys and other crystals with few anions or none in our tests, it missed measured formation enthalpies by 0.05 eV per atom and volumes by 1.5% on average. Its competing phases and elements may have used any of our builds. Put on one zero, their energies agreed within 0.13 meV per atom in nine of ten, but about one magnetic run in fifty ended in another state."}, "notes": ["A learned potential took the relaxation's first steps, and DFT finished it. No distortion of lower symmetry was looked for, except any that an order of spins or orbitals brings, so the crystal may be unstable against one.", "The hull is built from a list of measured and predicted phases of these elements, in the same method. Most of those were relaxed by a learned potential and then loosely by DFT, which in a few left the potential's cell as it was.", "The states at the Fermi level are averaged over about 0.1 eV.", "A label such as La1 counts that element's sites, in the structure's order.", "The formation energy is relative to double hcp La, hcp Zn and fcc Al.", "Our list of phases has no other structure of this formula, so none was compared."], "values": {"formation_energy_eV_per_atom": -0.371, "energy_above_hull_meV_per_atom": 72, "cohesive_energy_eV_per_atom": 3.96, "band_gap_eV": 0.0, "states_at_fermi_level_per_eV_per_atom": 0.57, "unenhanced_sommerfeld_coefficient_mJ_per_K2_per_mol_of_atoms": 1.34, "density_g_per_cm3": 5.18, "volume_Å3_per_atom": 27.64, "magnetic_order": "none", "dimensions_of_bonding": 3, "is_polar": false, "nearest_neighbours_Å": {"La–Zn": 3.27, "La–Al": 3.28}, "neighbours": {"La1": "6 Al (2 at 3.28, 2 at 3.31 and 2 at 3.32 Å), 2 Zn at 3.28 Å and 6 La (1 at 3.75, 4 at 3.80 and 1 at 3.86 Å)", "La2": "1 Zn at 3.27 Å, 7 Al (3 at 3.29, 3 at 3.31 and 1 at 3.32 Å) and 6 La (1 at 3.78, 2 at 3.80 and 3 at 3.84 Å)", "Zn": "8 La (4 at 3.27 and 4 at 3.28 Å) [cube]", "Al1": "8 La (4 at 3.29 and 4 at 3.31 Å)", "Al2": "8 La (2 at 3.28, 4 at 3.29 and 2 at 3.31 Å)", "Al3": "8 La (4 at 3.31 and 4 at 3.32 Å)"}, "shortest_distances_of_other_pairs_Å": {"Al–Al": 3.8, "Zn–Al": 3.81}, "lowest_mixture_of_other_formulas": [{"formula": "LaAl", "space_group": "Cmcm", "share_of_atoms": 0.833, "formation_energy_eV_per_atom": -0.466, "structure_is_from": "the Materials Project"}, {"formula": "LaZn", "space_group": "Pm-3m", "share_of_atoms": 0.167, "formation_energy_eV_per_atom": -0.329, "structure_is_from": "the Materials Project"}], "energy_above_that_mixture_meV_per_atom": 72}, "structure": {"cell": {"a": 5.387, "b": 16.171, "c": 7.615}, "sites": [["La", "4k", 0, 0, 0.2464], ["La", "8n", 0, 0.3346, 0.2479], ["Zn", "2b", 0.5, 0, 0], ["Al", "2c", 0.5, 0, 0.5], ["Al", "4i", 0, 0.1664, 0], ["Al", "4j", 0, 0.167, 0.5]], "relaxed_in": "r²SCAN", "before_relaxation": {"source": "a calculated one from the Alexandria database", "space_group": "Cmmm", "cell": {"a": 5.367, "b": 16.097, "c": 7.619}, "sites": [["La", "4k", 0, 0, 0.247], ["La", "8n", 0, 0.3343, 0.2483], ["Zn", "2b", 0.5, 0, 0], ["Al", "2c", 0.5, 0, 0.5], ["Al", "4i", 0, 0.1666, 0], ["Al", "4j", 0, 0.1669, 0.5]]}}, "notes_on_the_results": {"notes": ["No lower state came from starting with parallel spins."]}, "run_times": {"relaxation_and_ground_state": ["The learned potential PET-MAD, first guess at the structure, which DFT may not use (12 atoms): 9 s on 4 vCPUs (Intel Xeon).", "r²SCAN single point, 2 runs (12 atoms): 17 s (120 k-points, light settings) and 20 s (24 k-points, spin-polarised) on 4 vCPUs (AMD EPYC).", "r²SCAN single point, 3 runs (12 atoms): from 7 s to 10 s (both of those: 120 k-points, spin-polarised, light settings) on 16 vCPUs (AMD EPYC), summing to 27 s.", "r²SCAN relaxation (12 atoms, 144 k-points, 4 steps): 12 s on 16 vCPUs (AMD EPYC).", "r²SCAN single point with band energies (12 atoms, 144 k-points, bands at 116 k-points): 15 s on 16 vCPUs (AMD EPYC).", "Together these used 17 vCPU-minutes."]}}